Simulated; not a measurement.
{"formula": "Nb3Mn8Si", "space_group": "P3m1", "property": "altermagnetism and spin splitting", "method": {"name": "r²SCAN", "program": "dft", "known_error": "Its classing of a given order agreed with a second analysis for all 137 antiferromagnets in our tests, so it is as sure as the calculated order and structure."}, "notes": ["The remaining notes are on the crystal's structure and ground state.", "r²SCAN can give a metal moments that are too large, or that the real one lacks, and can choose the wrong order."], "caution": "The crystal's structure or ground state is in some doubt; see the notes after the results.", "values": {"is_altermagnet": false, "largest_spin_moment_within_a_sphere_μB": 2.76}, "structure": {"cell": {"a": 4.924, "c": 7.883}, "sites": [["Nb", "1a", 0, 0, 0], ["Nb", "1a", 0, 0, 0.3704], ["Nb", "1b", "1/3", "2/3", 0.5158], ["Mn", "1c", "2/3", "1/3", 0.4266], ["Mn", "1c", "2/3", "1/3", 0.9322], ["Mn", "3d", 0.494, 0.506, 0.1792], ["Mn", "3d", 0.8375, 0.1625, 0.6861], ["Si", "1b", "1/3", "2/3", 0.8704]], "relaxed_in": "r²SCAN", "starting_structure": "a calculated one from the Materials Project"}, "ground_state": {"method": "r²SCAN", "program": "dft", "energy_above_hull_meV_per_atom": 150, "magnetic_order": "antiferromagnetic"}, "notes_on_the_results": {"notes": ["In the calculated order, spins are opposed in 2/3 of the Mn3–Mn3 pairs at 2.37 Å and in 2/3 of the Mn4–Mn4 pairs at 2.40 Å. An element's sites are numbered as they come in the structure. The real crystal's pattern can be another.", "It isn't an altermagnet, since a translation takes one spin's atoms to the other's, which makes the two spins' bands the same at every k-point. None of the orders that were searched is one.", "The remaining notes are on the crystal's structure and ground state.", "A non-collinear magnetic order, of which none was calculated, is likely to be lower.", "In its magnetic order, a distortion strains the crystal by up to 1.0% and shifts atoms by up to 0.09 Å, which is averaged out in the structure that is given."]}}